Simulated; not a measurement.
{"formula": "Ni5Rh6Ga", "space_group": "Immm", "property": "magnetocrystalline anisotropy and orbital moments", "method": {"name": "r²SCAN with spin–orbit coupling, in the projected form, by second variation, summed by tetrahedra, without the spins' canting", "program": "dft", "known_error": "On 20 ferromagnetic metals in our tests, given their measured structures and orders, it had the measured easy direction for 16 and the anisotropy constant within a factor of two for 10, but another order can reverse its sign. r²SCAN has no unique form for spins that can tilt. On 60 random magnets with small cells, in the DFT code but with smearing, older PAW data and coarser k-meshes, the spin–orbit part in its multicollinear form, which we trust less, differed from the projected form's by a median of 21%, and had the other sign for 6."}, "notes": ["The anisotropy field is 2K/M, the magnetic hardness is √(K/μ₀M²), and the bound on the energy product is for a coercivity as large as that field.", "The anisotropy is for 0 K, and includes the dipolar energy. We haven't tested the orbital moments against measurements.", "An element's sites are numbered as they come in the structure.", "The remaining notes are on the crystal's structure and ground state.", "r²SCAN can give a metal moments that are too large, or that the real one lacks, and can choose the wrong order."], "caution": "The crystal's structure or ground state is in some doubt; see the notes after the results.", "values": {"anisotropy_constant_MJ_per_m3": 2.41, "anisotropy_energy_meV_per_magnetic_atom": 0.21, "easy_axis": "b", "hard_axis": "a", "direction_is_clear_of_the_k_point_error": true, "anisotropy_field_T": 8.5, "magnetic_hardness_parameter": 2.44, "bound_on_the_energy_product_kJ_per_m3": 101, "spin_magnetisation_T": 0.71, "orbital_moments_μB": {"spins along b": {"Ni1": 0.064, "Ni2": 0.067, "Ni3": 0.085, "Rh1": 0.056, "Rh2": 0.06}, "spins along c": {"Ni1": 0.061, "Ni2": 0.051, "Ni3": 0.058, "Rh1": 0.064, "Rh2": 0.067}}}, "structure": {"cell": {"a": 3.769, "b": 7.093, "c": 11.354}, "sites": [["Ni", "2a", 0, 0, 0], ["Ni", "4i", 0, 0, 0.3255], ["Ni", "4j", 0.5, 0, 0.167], ["Rh", "4h", 0, 0.2518, 0.5], ["Rh", "8l", 0, 0.2502, 0.1674], ["Ga", "2d", 0.5, 0, 0.5]], "relaxed_in": "r²SCAN", "starting_structure": "a calculated one from the Alexandria database"}, "ground_state": {"method": "r²SCAN", "program": "dft", "energy_above_hull_meV_per_atom": 71, "magnetic_order": "ferromagnetic"}, "notes_on_the_results": {"notes": ["Spin–orbit coupling is added to the collinear state by second variation. In r²SCAN the spin moments within atomic spheres are Ni1 1.06, Ni2 0.99, Ni3 1.05, Rh1 0.72, Rh2 0.80, Ga −0.03 μB. The magnetic atoms are taken to be those of Ni1, Ni2, Ni3, Rh1 and Rh2.", "The easiest direction is b. Spins along c cost 0.208 meV per magnetic atom more, and along a, the hardest, 0.276. The barrier between the first two is K = 2.41 MJ/m³, to within about 0.07 from the k-points and how they are summed.", "In meV per magnetic atom, the energy along c less that along b is made of +0.205 from spin–orbit coupling in second variation with smearing, +0.003 from removing the smearing and +0.000 from the dipolar fields between the atoms (without a sample's shape). Half the change in each element's spin–orbit energy is Ni −0.070, Rh +0.271, Ga +0.002. That splits what two elements cause together equally between them, and would add up to the first part if second order were exact.", "Orbital moments are means over a site's atoms, projected on orthogonalised (Löwdin) atomic orbitals, in second variation, and positive where parallel to the atom's spin.", "The dipolar part is summed over the spin density of the run without spin–orbit coupling. It leaves out each atom's field on itself, taking an atom to be all the points that lie nearest to it.", "In its projected form, r²SCAN sees the spin density only along the direction that is being tested, so a tilt of the spins away from that direction has no exchange field. Symmetry lets the spins cant when they lie along some of these directions. The projected form leaves out the energy of that canting, which can exceed the whole anisotropy, and reverse its sign.", "The finest k-mesh has 2,880 points. The directions' energies are summed on it by tetrahedra, which have no smearing but converge more slowly with the k-mesh. The density, the spin and orbital moments and the elements' shares have a Gaussian smearing of 0.1 eV. The PAW data and the cutoff, of 528 eV, are the defaults of the DFT code.", "The remaining notes are on the crystal's structure and ground state.", "The ground state leaves out spin–orbit coupling, which is strong on Rh, and can change or remove the moments, and with them the order and any gap."]}, "run_times": {"this_property": ["r²SCAN single point (12 atoms, 360 k-points, spin-polarised): 26 s on 8 vCPUs (Intel Xeon).", "NumPy and SciPy, dipolar sum over the spin density: 4 s on 8 vCPUs (Intel Xeon).", "r²SCAN single point with force-theorem magnetic anisotropy, continued from the converged state (12 atoms, 360 k-points, 2,880-point k-mesh for the non-self-consistent bands, spin-polarised): 3.8 min on 8 vCPUs (Intel Xeon).", "Together these used 34 vCPU-minutes."]}}